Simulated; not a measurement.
{"formula": "BaAg2GeSe4", "space_group": "I222", "property": "point defect", "of": {"defect": "Cr on Ge's site"}, "method": {"name": "HSE06 supercell at one k-point, with the atoms held where r²SCAN+rVV10 left them after a search in PBEsol, and corrected for its size", "program": "VASP 6.6.1, with our DFT code for the band gap and the permittivities, and pydefect 0.10.1 for the correction", "known_error": "Twelve levels of V to Ni in five semiconductors, none an oxide or halide, lay 0.2 eV too near the valence band on average and up to 0.75."}, "notes": ["Only the nearest neighbours are listed, so longer bonds may be left out.", "The remaining notes are on the crystal's structure and ground state.", "r²SCAN+rVV10 puts Cu's and Ag's filled d levels too high, so such a compound's gap is typically 0.6 to 1.1 eV too narrow, and can close."], "caution": "Some of these results are doubtful; see the notes after them.", "structure": {"cell": {"a": 7.05, "b": 7.276, "c": 8.221}, "sites": [["Ag", "4i", 0, 0, 0.3148], ["Ba", "2b", 0.5, 0, 0], ["Ge", "2d", 0, 0.5, 0], ["Se", "8k", 0.1927, 0.3081, 0.8377]], "relaxed_in": "r²SCAN+rVV10", "starting_structure": "a measured one from the Crystallography Open Database"}, "values": {"host_band_gap_eV": 0.92, "stable_charges": [0, -1, -2], "further_charges_may_be_stable": true, "transition_levels": [{"charges": "0/-1", "above_valence_band_eV": null, "below_conduction_band_eV": null}, {"charges": "-1/-2", "above_valence_band_eV": 0.64, "below_conduction_band_eV": 0.28}]}, "ground_state": {"method": "r²SCAN+rVV10", "program": "our DFT code", "energy_above_hull_meV_per_atom": 0, "magnetic_order": "none"}, "notes_on_the_results": {"notes": ["Charges from +2 to −4 were calculated, in a supercell of 48 atoms whose images lie 11.0 Å apart. There, at one mean-value k-point, away from Γ, VASP relaxed 39 defect structures with PBEsol, and then, with r²SCAN+rVV10, the best at each charge that the defect held. A relaxation stops, often at its first step in the second functional, once it is predicted to gain under 4 meV more in the first or 8 meV in the second, and that gain is counted. One that runs out of steps may have up to 50 meV left. The size correction (after Kumagai and Oba) uses a static permittivity of 10.3 to 14.1 by axis, from our DFT code's perturbation theory with r²SCAN. That functional gives this crystal a direct gap of only 0.42 eV, so the permittivity is a rough one, from a coarse k-mesh that avoids the points of high symmetry.", "VASP then ran HSE06 on four of the defect's structures and on the perfect cell, with the atoms held. Those are the states that were stable in r²SCAN or might become so, and the hybrid hasn't tested any other charge. The valence-band top is the perfect cell's highest level, moved by r²SCAN's step from its k-point to the true top, and the gap of 0.9 eV is HSE06's by our DFT code.", "As the Fermi level rises through the gap, the defect's charge goes from 0 to −1, then −2. (0/−1) isn't settled: at a charge of 0, a further hole may well be held like the one before it, but this method can't show by how much. (−1/−2) lies 0.64 eV above the valence-band top and 0.28 eV below the conduction-band bottom. It isn't known whether the defect can turn positive.", "Counting from the valence-band top, the study from r²SCAN+rVV10's energies, in the same gap, has (0/−1) at 0.15 eV; (−1/−2) at 0.85 eV.", "At a charge of −1, with three unpaired electrons and 91% of the atoms' spin on one Cr, it has 4 Se at 2.41 Å, where Ge had 4 Se at 2.36 Å. At a charge of −2, with four unpaired electrons and 95% of the atoms' spin on one Cr, it has 4 Se at 2.47 Å, where Ge had 4 Se at 2.36 Å.", "Where Cr has a partly filled d or f shell, its levels are less sure, since its structures and spins are r²SCAN's, and a hybrid too can misplace such a shell. That near the conduction-band bottom, and at so high a charge, (−1/−2) may not lie in the gap at all, given the error of the correction for the cell's size.", "These further numbers aren't settled. By HSE06's own states, at 0, −1, −2 and −3, (0/−1) lies 0.13 eV inside the valence band."]}, "run_times": {"this_property": ["Our DFT code, r²SCAN single point, 2 runs (8 atoms): 8 s (4×4×4 k-mesh) and 15 s (192 k-points) on 4 vCPUs (AMD EPYC).", "Our DFT code, r²SCAN single point with band energies, 3 runs (8 atoms): from 12 s (108 k-points, bands at 4 k-points) to 30 s (108 k-points, bands at 95 k-points) on 4 vCPUs (AMD EPYC), summing to 55 s.", "Our DFT code, HSE06 single point with band energies (8 atoms, 4×4×4 k-mesh, bands at 1 k-point): 70 s on 16 vCPUs (AMD EPYC).", "Our DFT code, HSE06 single point (8 atoms, 4×4×4 k-mesh): 31 s on 16 vCPUs (AMD EPYC).", "Our DFT code, r²SCAN DFPT permittivity and Born charges with their ground state (8 atoms, 45 k-points): 7.3 min on 4 vCPUs (AMD EPYC).", "Our DFT code, r²SCAN DFPT Γ-point phonons with their ground state (8 atoms, 45 k-points): 8.6 min on 16 vCPUs (AMD EPYC).", "pydefect, finite-size charge corrections, 42 runs: 2 to 3 s each on 4 vCPUs, summing to 95 s.", "Its runs, timed or not, include those on the perfect crystal, and the semilocal search for the defect's structures."]}}